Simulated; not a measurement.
{"formula": "C13H18N2O2S", "space_group": "P-1", "property": "refractive index and optical absorption", "method": {"name": "r²SCAN+rVV10 by independent particles, moved to HSE06's gap, without excitons, local fields, phonons or spin–orbit coupling", "program": "dft", "known_error": "In our tests on three crystals of molecules or rare-gas atoms the refractive index was 6 to 9% too high, partly because their relaxed cells are denser than the measured ones."}, "notes": ["Local fields, which are strong in a molecule or a molecular ion, would lower the index most along its bonds, and can halve the birefringence, though they hardly changed a carbonate's.", "The onsets rest on HSE06's gap, which is too narrow in such crystals, and leave out excitons, which lower a real edge and so take back much of that error, or reverse it. In our two tests, that gap lay 0.3 and 0.4 eV above the measured edge of absorption.", "Coordinates of k are in the reciprocal axes of the conventional cell.", "The remaining notes are on the crystal's structure and ground state.", "In a crystal of molecules, the gap in r²SCAN+rVV10 was typically 35 to 45% narrower than by G₀W₀ in our tests."], "structure": {"cell": {"a": 6.037, "b": 9.838, "c": 10.847, "alpha": 76.83, "beta": 81.11, "gamma": 86.76}, "sites": [["C", "2i", 0.0363, 0.0762, 0.2135], ["C", "2i", 0.0997, 0.7905, 0.8008], ["C", "2i", 0.1012, 0.2879, 0.9736], ["C", "2i", 0.1247, 0.7249, 0.9404], ["C", "2i", 0.2177, 0.1454, 0.9812], ["C", "2i", 0.2463, 0.0748, 0.1191], ["C", "2i", 0.2552, 0.4092, 0.6028], ["C", "2i", 0.3547, 0.4895, 0.6679], ["C", "2i", 0.356, 0.2824, 0.587], ["C", "2i", 0.3506, 0.684, 0.2986], ["C", "2i", 0.3491, 0.4732, 0.2043], ["C", "2i", 0.4458, 0.7646, 0.3651], ["C", "2i", 0.4493, 0.5568, 0.2804], ["H", "2i", 0.0106, 0.7184, 0.7632], ["H", "2i", 0.0808, 0.3351, 0.8745], ["H", "2i", 0.1026, 0.4447, 0.5635], ["H", "2i", 0.1188, 0.08, 0.9419], ["H", "2i", 0.2074, 0.6224, 0.9448], ["H", "2i", 0.2074, 0.3578, 0.0037], ["H", "2i", 0.167, 0.487, 0.2144], ["H", "2i", 0.235, 0.7886, 0.9749], ["H", "2i", 0.1953, 0.721, 0.2621], ["H", "2i", 0.2643, 0.8038, 0.7424], ["H", "2i", 0.2999, 0.9586, 0.6046], ["H", "2i", 0.2798, 0.5901, 0.677], ["H", "2i", 0.3099, 0.9675, 0.1275], ["H", "2i", 0.3813, 0.1559, 0.9211], ["H", "2i", 0.3721, 0.132, 0.1496], ["H", "2i", 0.3633, 0.8617, 0.3797], ["H", "2i", 0.4138, 0.508, 0.1025], ["H", "2i", 0.3902, 0.3622, 0.2331], ["O", "2i", 0.0384, 0.2521, 0.4608], ["O", "2i", 0.4119, 0.1421, 0.4065], ["N", "2i", -0.0018, 0.0335, 0.6964], ["N", "2i", 0.1709, 0.0307, 0.5982], ["S", "2i", 0.2378, 0.1809, 0.501]], "relaxed_in": "r²SCAN+rVV10", "starting_structure": "a measured one from the Crystallography Open Database"}, "values": {"refractive_index_at_long_wavelengths": 1.72, "electronic_permittivity": 2.96, "refractive_index_at_589_nm": 1.75, "refractive_index_at_589_nm_by_polarisation": {"at 43° from c": 1.7, "at 35° from a": 1.77, "at 16° from b": 1.8}, "birefringence_at_long_wavelengths": 0.088, "birefringence_at_589_nm": 0.102, "abbe_number": 30, "onset_of_direct_absorption_at_1_per_μm_eV": 4.68, "onset_above_band_gap_eV": 0.05, "onset_of_direct_absorption_at_10_per_μm_eV": 4.83, "direct_absorption_at_589_nm_per_μm": 0, "efficiency_of_an_ideal_solar_cell_0.5_μm_thick_by_direct_absorption_percent": 0.0}, "ground_state": {"method": "r²SCAN+rVV10", "program": "dft", "energy_above_hull_meV_per_atom": 195, "magnetic_order": "none"}, "notes_on_the_results": {"notes": ["Every transition is moved up by 0.89 eV, which makes the least direct gap 4.63 eV, as in HSE06. That is also its band gap.", "The transition across r²SCAN+rVV10's least direct gap, at the zone-boundary point k = (0.5, 0, 0), is forbidden or nearly so: its Kane energy 2|p|²/m is under 0.01 eV. The first transition at that point whose mean Kane energy is 1 eV or more lies 0.88 eV higher.", "Some polarisation reaches 1 per μm at 4.66 eV, and each has done so by 5.09 eV. But they don't all reach it at once until 5.33 eV.", "Up to 12 eV, the mean ε₂, smoothed by 0.1 eV, has peaks of 1.3 at 4.9 eV and 4.8 at 5.7 eV.", "The remaining notes are on the crystal's structure and ground state.", "Its volume ends 6% smaller than in the measured structure from which it began. The calculation leaves out thermal and zero-point expansion."]}, "run_times": {"this_property": ["HSE06 single point with band energies (72 atoms, 12 k-points, bands at 6 k-points): 40 s on 32 vCPUs (Intel Xeon).", "r²SCAN+rVV10 single point with independent-particle optics (72 atoms, 36 k-points, 18-point k-mesh for the optics, 258 bands, k·p interpolation between the k-points): 2.1 min on 16 vCPUs (Intel Xeon).", "r²SCAN+rVV10 single point with independent-particle optics (72 atoms, 36 k-points, 1 k-point for the optics, 104 empty bands): 54 s on 16 vCPUs (Intel Xeon).", "Together these used 69 vCPU-minutes."]}}